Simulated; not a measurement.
{"property": "cleavage", "host": "Pd2Al3", "host_structure": "D5₁₃", "plane": "(1 1 -2 0)", "series": ["The cleavage of D5₁₃ Pd2Al3", "The cleavage of D5₁₃ crystals on (1 1 -2 0)"], "definition": "The work of separation is the energy to part the crystal at a cut, per unit area, and so is the sum of the two new faces' energies. The rigid one moves the two sides apart with no atom relaxed, and the traction is its slope with the opening. The cut is the one with the lowest relaxed work that was found in the plane's own cell, and the lowest work also counts any wider cell that was searched. Griffith's toughness is the stress intensity at which a sharp mode-I crack on this plane releases the lowest work, by anisotropic elasticity in plane strain. It is given as a range over the directions of the crack's front. It leaves out lattice trapping and plastic flow, so a ductile metal's real toughness is far higher. The z axis is the plane's normal, so a slab's upper face is (1 1 -2 0).", "method": "r²SCAN in VASP 6.6.1 (a patched build), on 40 atoms that are 16.9 Å thick, in a cell of 5.16 × 7.30 Å, with about 12.5 Å of vacuum once they're apart. The learned potential PET-MAD ranked 10 cuts of the plane's own cell, and searched the lowest for other forms, in 162 relaxations from shakes and bursts of heat. No wider cell was searched. r²SCAN then relaxed the starts that are listed, and every value and structure here is DFT's. No atom was added or removed, and a reconstruction of a longer period would be missed. Proposed forms in which a layer peels off were left out, since in a metastable crystal they begin another phase. So were clean faces on which the search's heat or hard shakes had put an atom on another element's site, or sunk one metal below another, which takes diffusion. The slab's middle, with 10 of its atoms, was held as in the crystal. The rest was relaxed on 16 k-points, and the energy is on 48 k-points, with Methfessel–Paxton smearing of 0.2 eV and, where its faces differ, a dipole correction. A relaxation had that only if the slab has a gap and its two vacuum levels differ by over 1 eV. The closed cell has the same points in the plane, and its cut was opened by lengthening its third vector, with fewer points along that as it opens, which can move the curve's tail by up to 3% of the work. All values are from plane waves to 600 eV and the PAW datasets Pd_sv_GW and Al. Stresses were corrected for the basis's Pulay stress. Moments, parallel on each face, were tried on any d elements among the atoms that lose bonds. A magnetic state is given if it's over 4 meV lower, so where moments are just setting in, a traction can be too high by a few per cent of the peak. PBEsol, RPBE and r²SCAN+rVV10 repeated the key energies, and the traction at r²SCAN's peak, as single points on its structures, strained to their own lattices, but for r²SCAN+rVV10, which is on r²SCAN's. The other functionals had the starting moments of r²SCAN's magnetic states, and tried no others. Bader's charges are from critic2. Neighbours are listed out to 3.08 Å, or to 1.22 times the nearest one's distance if that is more, and gaps are those on the k-mesh. There is no spin–orbit coupling, zero-point motion or temperature.", "known_errors": "The main method missed its check against published measurements, most of them taken from abstracts or at second hand: Griffith's toughness was off by 64% (1.3 MPa√m) at the median of 12 measured planes of metallic crystals, and too low in 9, as plastic flow adds to the real one, and the order was right in 60% of the pairs whose measurements differ by over 30%. The plane of lowest toughness was one that is seen to cleave most readily in 36 of 47 crystals. In a sample of planes, a finer k-mesh or a thicker slab moved the work by under 1%, but by 3% where a face reconstructs deeply. Single points in a second code, our DFT code, on the same structures gave most works within 2%, and all within about 4%. With dispersion a slab still attracts its images: twice the vacuum raised such functionals' works by up to 0.013 J/m², which is 3% of a layered crystal's. A harder search of the wider cells was then added wherever a wider form competes, except in metallic elements, but such a plane may have a still lower one. The traction is that of the cut of the lowest rigid work, and on the learned potential another cut's peak is over 10% lower in 4% of planes.", "rigid_work_of_separation_J_per_m2": {"r2SCAN": 3.11, "PBEsol": 3.18, "RPBE": 2.47, "r2SCAN+rVV10": 3.52}, "relaxed_work_of_separation_J_per_m2": {"r2SCAN": 3.02, "PBEsol": 3.1, "RPBE": 2.4, "r2SCAN+rVV10": 3.43}, "agreement_on_the_lowest_work": "The methods span 1.03 J/m², or 34% of their mean size.", "peak_traction_GPa": {"r2SCAN": 20.6, "PBEsol": 20.6, "RPBE": 17.2, "r2SCAN+rVV10": 21.5}, "agreement_on_the_traction": "The methods span 4.3 GPa, or 22% of their mean size.", "opening_at_the_peak_r2SCAN_ang": 0.6, "Griffith_toughness_r2SCAN_MPa_sqrt_m": [0.78, 0.8], "stiffness_along_the_normal_r2SCAN_GPa": 238, "cut": {"bonds_broken_in_the_cell": "4 Pd–Al of 2.56 Å, 4 Pd–Al of 2.64 Å, 2 Al–Al of 2.86 Å, 2 Pd–Pd of 2.92 Å, 4 Al–Al of 3.04 Å", "outermost_atoms": "2 Pd + 3 Al on both faces", "gap_between_its_atomic_planes_ang": 2.11, "bonds_broken_per_nm2": 42.5, "rigid_work_per_broken_bond_r2SCAN_eV": 0.46}, "perfect_crystal_r2SCAN": {"space_group": "P-3m1 (164)", "conventional_cell_to_which_the_indices_refer": {"a_ang": 4.214, "c_ang": 5.16, "gamma": 120.0}, "atoms": [{"element": "Pd", "neighbours_ang": "1 Al at 2.521, 3 Al at 2.565, 4 Al at 2.638, 3 Pd at 2.924", "bader_charge_e": -2.62}, {"element": "Al", "neighbours_ang": "6 Pd at 2.565, 6 Al at 3.043", "bader_charge_e": 1.8}, {"element": "Al", "neighbours_ang": "1 Pd at 2.521, 4 Pd at 2.638, 3 Al at 2.860, 3 Al at 3.043", "bader_charge_e": 1.72}]}, "rigid_opening_r2SCAN": {"columns": ["opening_ang", "energy_J_per_m2", "traction_GPa"], "rows": ["0 | 0.0 | 0.13", "0.15 | 0.094 | 11.2", "0.3 | 0.315 | 17.4", "0.45 | 0.6 | 20.1", "0.6 | 0.909 | 20.6", "0.8 | 1.312 | 19.3", "1.05 | 1.758 | 16.3", "1.4 | 2.252 | 12.0", "1.9 | 2.711 | 6.17", "2.6 | 2.986 | 1.96", "3.6 | 3.089 | 0.43", "apart | 3.11 | –"]}, "starts_on_the_coarser_mesh_r2SCAN": [{"start": "the rigid cut", "work_J_per_m2": 3.02, "ended": "as the one given"}, {"start": "the rigid cut", "cut": {"bonds_broken_in_the_cell": "1 Pd–Al of 2.52 Å, 4 Pd–Al of 2.56 Å, 6 Pd–Al of 2.64 Å, 3 Al–Al of 2.86 Å, 2 Pd–Pd of 2.92 Å, 5 Al–Al of 3.04 Å", "outermost_atoms": "1 Al on the upper face and 2 Pd + 2 Al on the lower", "shape": "it shares one atomic plane's atoms between the sides"}, "work_J_per_m2": 3.6}, {"start": "the rigid cut", "cut": {"bonds_broken_in_the_cell": "6 Pd–Al of 2.56 Å, 4 Pd–Al of 2.64 Å, 2 Al–Al of 2.86 Å, 2 Pd–Pd of 2.92 Å, 6 Al–Al of 3.04 Å", "outermost_atoms": "1 Al on the upper face and 2 Pd + 2 Al on the lower", "shape": "it shares one atomic plane's atoms between the sides"}, "work_J_per_m2": 3.66}, {"start": "the potential's lowest", "cut": {"bonds_broken_in_the_cell": "6 Pd–Al of 2.56 Å, 4 Pd–Al of 2.64 Å, 2 Al–Al of 2.86 Å, 2 Pd–Pd of 2.92 Å, 6 Al–Al of 3.04 Å", "outermost_atoms": "1 Al on the upper face and 2 Pd + 2 Al on the lower", "shape": "it shares one atomic plane's atoms between the sides"}, "work_J_per_m2": 3.28}, {"start": "a shake of the best", "work_J_per_m2": 3.02}], "relaxed_slab_r2SCAN": {"work_function_eV": 4.76, "outermost_atoms_of_either_face": [{"element": "Al", "depth_ang": 0.0, "moved_outwards_ang": 0.01, "moved_sideways_ang": 0.0, "neighbours_ang": "2 Pd at 2.536, 2 Pd at 2.613, 2 Al at 3.034", "bader_charge_e": 1.29}, {"element": "Pd", "depth_ang": 0.08, "moved_outwards_ang": -0.07, "moved_sideways_ang": 0.03, "neighbours_ang": "1 Al at 2.501, 1 Al at 2.536, 2 Al at 2.549, 1 Al at 2.602, 1 Al at 2.616, 1 Pd at 2.905, 1 Pd at 2.941", "bader_charge_e": -2.28}, {"element": "Al", "depth_ang": 0.08, "moved_outwards_ang": -0.07, "moved_sideways_ang": 0.07, "neighbours_ang": "1 Pd at 2.548, 1 Pd at 2.602, 1 Pd at 2.616, 1 Pd at 2.660, 1 Al at 2.746, 1 Al at 2.825, 1 Al at 2.959, 1 Al at 3.099", "bader_charge_e": 1.38}, {"element": "Al", "depth_ang": 2.09, "moved_outwards_ang": 0.02, "moved_sideways_ang": 0.01, "neighbours_ang": "1 Pd at 2.514, 1 Pd at 2.550, 1 Pd at 2.620, 2 Pd at 2.650, 1 Al at 2.825, 2 Al at 2.881, 2 Al at 3.032, 1 Al at 3.066", "bader_charge_e": 1.75}, {"element": "Al", "depth_ang": 2.11, "moved_outwards_ang": 0.01, "moved_sideways_ang": 0.0, "neighbours_ang": "2 Pd at 2.501, 2 Pd at 2.571, 2 Pd at 2.590, 2 Al at 2.959, 2 Al at 3.031, 2 Al at 3.059", "bader_charge_e": 1.84}], "structure": {"cell_ang": [[5.16, 0.0, 0.0], [0.0, 7.299, 0.0], [0.0, 0.0, 27.2]], "atoms_ang": ["Pd -0.789 1.241 6.322", "Pd -4.371 -1.241 6.322", "Al 0.000 3.650 6.238", "Al -3.335 1.147 6.318", "Al -1.825 -1.147 6.318", "Pd -0.827 4.846 8.409", "Pd -4.333 2.454 8.409", "Al 0.000 7.299 8.346", "Al -3.340 4.876 8.332", "Al -1.820 2.423 8.332", "Pd -0.815 8.507 10.464", "Pd -4.345 6.091 10.464", "Al 0.000 10.949 10.473", "Al -3.327 8.520 10.468", "Al -1.834 6.079 10.468", "Pd -0.811 12.165 12.571", "Pd -4.349 9.732 12.571", "Al 0.000 14.598 12.571", "Al -3.332 12.165 12.571", "Al -1.828 9.732 12.571", "Pd -0.811 15.815 14.678", "Pd -4.349 13.382 14.678", "Al 0.000 18.248 14.678", "Al -3.332 15.815 14.678", "Al -1.828 13.382 14.678", "Pd -0.815 19.456 16.786", "Pd -4.345 17.039 16.786", "Al 0.000 21.897 16.777", "Al -3.327 19.468 16.782", "Al -1.834 17.027 16.782", "Pd -0.827 23.093 18.840", "Pd -4.333 20.701 18.840", "Al 0.000 25.547 18.904", "Al -3.340 23.124 18.917", "Al -1.820 20.671 18.917", "Pd -0.789 26.788 20.927", "Pd -4.371 24.306 20.927", "Al 0.000 29.196 21.011", "Al -3.335 26.694 20.932", "Al -1.825 24.400 20.932"]}}, "run_times": ["r²SCAN relaxation of the crystal, in VASP (5 atoms): 465 s on 32 vCPUs (Intel Xeon).", "a search of cuts and their faces on the learned potential PET-MAD, 2 runs (40 atoms): 611 to 667 s each on 16 vCPUs (AMD EPYC).", "r²SCAN relaxation of a slab, in VASP, 4 runs (40 atoms): 2,521 to 9,726 s each on 32 vCPUs (AMD EPYC, Intel Xeon).", "r²SCAN trial of moments, in VASP (40 atoms): 2,316 s on 32 vCPUs (AMD EPYC).", "r²SCAN relaxation of a slab, from a shake, in VASP (40 atoms): 3,608 s on 32 vCPUs (AMD EPYC).", "r²SCAN single point of a slab, in VASP, 5 runs (40 atoms): 658 to 5,442 s each on 32 vCPUs (AMD EPYC).", "r²SCAN single point of the closed cell, in VASP (40 atoms): 1,780 s on 32 vCPUs (Intel Xeon).", "r²SCAN single point of a partly opened cut, in VASP, 10 runs (40 atoms): 925 to 2,243 s each on 32 vCPUs (AMD EPYC).", "PBEsol relaxation of the crystal, in VASP (5 atoms): 77 s on 32 vCPUs (Intel Xeon).", "PBEsol single point of the closed cell, in VASP (40 atoms): 629 s on 32 vCPUs (AMD EPYC).", "PBEsol single point of a slab, in VASP, 2 runs (40 atoms): 1,086 to 1,395 s each on 32 vCPUs (AMD EPYC).", "PBEsol single point of a partly opened cut, in VASP (40 atoms): 1,452 s on 32 vCPUs (AMD EPYC).", "RPBE relaxation of the crystal, in VASP (5 atoms): 69 s on 32 vCPUs (AMD EPYC).", "RPBE single point of the closed cell, in VASP (40 atoms): 830 s on 32 vCPUs (AMD EPYC).", "RPBE single point of a slab, in VASP, 2 runs (40 atoms): 1,377 to 1,709 s each on 32 vCPUs (AMD EPYC, Intel Xeon).", "RPBE single point of a partly opened cut, in VASP (40 atoms): 1,249 s on 32 vCPUs (Intel Xeon).", "r²SCAN+rVV10 single point of the closed cell, in VASP (40 atoms): 1,628 s on 32 vCPUs (AMD EPYC).", "r²SCAN+rVV10 single point of a slab, in VASP, 2 runs (40 atoms): 1,818 to 2,007 s each on 32 vCPUs (AMD EPYC).", "r²SCAN+rVV10 single point of a partly opened cut, in VASP (40 atoms): 1,878 s on 32 vCPUs (AMD EPYC).", "r²SCAN phonons and stiffness of the unstrained crystal, in VASP (30 atoms): 3,166 s on 32 vCPUs (AMD EPYC)."]}